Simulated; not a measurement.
{"formula": "Na2Cu4S3", "space_group": "C2/m", "property": "Bader charges", "method": {"name": "r²SCAN, with Bader's analysis of the density", "program": "our DFT code", "known_error": "In our tests on over 100 crystals, our DFT code's and VASP's mean charges of an element differed by 0.01 e in the median, and by about 0.3 e at most, in perchlorates, where our DFT code's match a calculation with all the electrons."}, "notes": ["Sites are numbered by element in the order of the structure's list, and are given only where an element's atoms differ by 0.05 e or more.", "A Bader charge is not an oxidation state: in a salt it's usually smaller, and in an alloy it also counts how the atoms share the space.", "Our own script averages the atoms' charges, and gives any maximum of the density on a bond between two like atoms of a non-metal or metalloid to those atoms.", "The remaining notes are on the crystal's structure and ground state.", "r²SCAN puts Cu's and Ag's filled d levels too high, so such a compound's gap is typically 0.6 to 1.1 eV too narrow, and can close."], "structure": {"cell": {"a": 15.959, "b": 3.798, "c": 10.198, "beta": 107.92}, "sites": [["Na", "4i", 0.1688, 0, 0.3423], ["Na", "4i", 0.3122, 0, 0.1573], ["Cu", "4i", 0.0896, 0, 0.0079], ["Cu", "4i", 0.0863, 0, 0.5869], ["Cu", "4i", 0.475, 0, 0.8676], ["Cu", "4i", 0.4843, 0, 0.6178], ["S", "4i", 0.0282, 0, 0.7722], ["S", "4i", 0.3355, 0, 0.8859], ["S", "4i", 0.3509, 0, 0.4554]], "relaxed_in": "r²SCAN", "starting_structure": "a measured one from the Crystallography Open Database"}, "values": {"mean_charges_e": {"Na": 0.86, "Cu": 0.37, "S": -1.07}, "charges_of_unlike_sites_e": {"S1": -1.01, "S2": -1.14, "S3": -1.07}, "mean_basin_volumes_Å3": {"Na": 9.1, "Cu": 12.7, "S": 26.0}}, "ground_state": {"method": "r²SCAN", "program": "our DFT code", "energy_above_hull_meV_per_atom": 19, "magnetic_order": "none"}, "run_times": {"this_property": ["Our DFT code, r²SCAN single point with Bader charges (18 atoms, 120 k-points): 14 s on 16 vCPUs (AMD EPYC)."]}}